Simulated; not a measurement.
{"material": "amorphous SiO₂/largely crystalline HfO₂ with an oxide layer of 75% Ti and 25% Bi", "family": "dipole layers between amorphous silica and largely crystalline hafnia", "design": {"dopant": "Ti", "codopant": "Bi", "share": 25}, "added_cations_1e14_per_cm2": {"Bi": 1.81, "Ti": 5.44}, "method": "Learned potentials made this structure. NEP89 quenched the two films, and PET-MAD relaxed them, and then, with every mass set to 25 u, melted the middle of the stack at 5000 K, held it at 3200 K for 4.5 ps, cooled it to 1400 K in 9 ps and then to 100 K, and relaxed it. r²SCAN at 500 eV (PAW, Γ point, dipole correction) then relaxed it for up to 12 steps, towards 0.12 eV/Å. Atoms tagged 0 stayed where the potentials put them, and those tagged 2 moved as one body. The undoped stacks' and crystalline oxides' values were calculated beforehand in the DFT code, with the same PAW files. A threshold shift is the vacuum step of a blank, which is the same stack with a layer of HfO₂, less this stack's.", "check_against_measurements": "This method missed its check: for six elements, differences between mean shifts were 0.32 V off, where 0.25 was allowed and predicting no change gives 0.44. That supports a large change's direction, and not its size. The other quantities are unchecked. No measured shift was compared for Bi. Measured with Ti alone, in other stacks: about +0.25 V for 1 nm of its oxide (Maeng et al., Applied Physics Letters 96, 082905, 2010).", "limits": "There is no silicon channel, gate metal or fixed charge, and the layer was put at the interface by hand. The potentials have no explicit long-range electrostatics. PET-MAD's energies favour large dipoles more than r²SCAN's do, so it probably exaggerates differences between layers. The slab's free faces can set its gap. The melt's height is fixed by an assumed volume for each oxide, which the added thickness mostly repeats.", "note": "This is one small glass. Its step scatters from glass to glass by 0.6 to 1.2 V, depending on the layer, so only the mean of many is a prediction. A state's shares are as the DFT code divides it among the atoms, and another division would give other shares.", "zero_of_the_shifts": "The blank only adds HfO₂ to HfO₂, which should shift nothing, yet its vacuum step lies 0.26 ± 0.05 V from that of the stack with no layer, for an unknown cause. So the zero of these shifts is unsure by about that much, and those from the blank were mostly more negative than the measured ones.", "threshold_shift_of_all_cells_V": {"mean": -0.28, "standard_error": 0.057, "cells": 126, "mean_from_the_stack_with_no_layer": -0.018}, "r2SCAN": {"vacuum_step_hafnia_less_silica_eV": -0.933, "slab_gap_eV": 3.384, "highest_filled_state_shares": {"O": 0.95, "Si": 0.0, "Hf": 0.05, "Bi": 0.0, "Ti": 0.0}, "lowest_empty_state_shares": {"O": 0.27, "Si": 0.01, "Hf": 0.01, "Bi": 0.18, "Ti": 0.53}, "threshold_shift_V": -0.616, "largest_force_left_eV_per_angstrom": 0.038, "dopants": {"Bi": {"effective_coordination_number": 3.01, "oxygen_bond_angstrom": 2.118, "share_of_its_oxygens_on_Si": 0.17, "share_of_its_oxygens_on_Hf": 0.17}, "Ti": {"effective_coordination_number": 4.23, "oxygen_bond_angstrom": 1.872, "share_of_its_oxygens_on_Si": 0.21, "share_of_its_oxygens_on_Hf": 0.54}}, "Si_O_Si_bridges": 45, "oxygens_on_one_Si": 6, "O_O_bonds": 0}, "structure_from_the_learned_potentials": {"cell_angstrom": [10.5, 10.5, 29.0], "elements": "O O Si O O O O O O O Si O O O Si Si O O Si Si O O Si Si O O Si O Si Si O Si Si Si Si Si O Si Si O Si O Si O O O O O Si O O O O O O Si O O O O O O O Si O O Si O O O O O Hf O O Hf O O O O O Hf Hf Hf O Hf O O O O Hf O O O Hf O O Hf Hf O O O O O O O Hf O O O Hf Hf Hf O O O O O O O O Hf O O O Hf Hf Hf O Hf O Hf O O Hf O O O O Hf Hf Hf O O O Bi Ti Bi O O O Ti Ti O Ti O O O O O O O O Ti O Ti O", "tags": "01011101001011010000100101111100011100000000010100001111011111011111100021121221221111222221221111221121121221112112212122112112122221121122122111111111111111111111111", "positions_angstrom": [[8.918, 8.432, 8.288], [3.183, 0.338, 12.097], [9.775, 1.052, 7.054], [7.834, 10.043, 10.096], [9.654, 8.378, 11.181], [5.548, 0.534, 10.97], [4.837, 8.443, 7.886], [0.739, 6.905, 13.001], [6.283, 1.078, 8.502], [0.777, 1.049, 6.467], [5.032, 7.616, 13.154], [5.702, 6.305, 5.458], [0.794, 0.318, 10.883], [4.932, 6.809, 9.893], [7.134, 6.383, 6.33], [1.57, 0.228, 12.29], [3.78, 4.45, 5.203], [2.109, 9.531, 5.342], [1.842, 8.138, 6.184], [5.511, 2.351, 7.856], [9.413, 8.439, 13.992], [2.535, 3.349, 7.157], [4.111, 5.93, 5.854], [7.724, 3.856, 10.206], [6.579, 3.515, 7.634], [1.112, 9.307, 12.824], [0.382, 1.488, 9.877], [2.31, 3.443, 11.961], [10.362, 8.269, 12.703], [8.523, 8.543, 9.949], [4.159, 5.885, 7.478], [8.142, 3.76, 7.356], [2.794, 3.078, 8.726], [10.048, 3.964, 11.635], [2.105, 4.746, 10.987], [2.286, 6.416, 13.186], [8.94, 2.442, 6.755], [2.239, 0.499, 6.04], [9.228, 8.556, 6.698], [8.087, 7.658, 5.928], [5.133, 6.892, 8.321], [8.111, 5.044, 6.331], [3.501, 2.99, 5.892], [4.367, 2.756, 8.925], [4.866, 2.257, 6.382], [10.166, 2.577, 10.811], [2.849, 6.98, 5.535], [6.442, 4.829, 10.263], [3.508, 9.333, 8.216], [3.264, 0.193, 7.322], [6.653, 6.576, 7.872], [2.259, 8.384, 7.753], [7.45, 7.382, 10.375], [2.813, 5.998, 11.694], [1.164, 1.318, 13.439], [4.29, 10.049, 11.198], [0.204, 7.961, 6.24], [2.604, 4.478, 9.502], [7.403, 2.278, 10.434], [5.765, 6.419, 12.304], [4.853, 8.833, 12.08], [8.522, 4.421, 11.5], [8.663, 4.085, 8.867], [6.824, 0.816, 10.01], [3.566, 9.675, 9.794], [0.509, 5.039, 10.924], [6.231, 6.365, 10.766], [1.775, 1.986, 9.254], [2.131, 5.116, 14.158], [9.102, 10.183, 6.445], [2.8, 1.732, 5.11], [9.939, 0.973, 8.674], [10.308, 8.047, 23.464], [7.534, 9.342, 16.158], [8.582, 2.641, 20.088], [6.808, 2.8, 23.466], [1.542, 5.236, 20.261], [1.561, 4.093, 23.838], [3.308, 1.324, 22.076], [5.179, 5.144, 20.13], [10.306, 9.299, 21.88], [3.308, 2.798, 23.464], [5.101, 1.258, 18.511], [8.543, 1.108, 18.662], [1.679, 0.644, 16.604], [10.189, 9.034, 19.715], [8.558, 1.654, 23.89], [3.308, 6.575, 22.078], [6.809, 6.574, 22.078], [8.556, 9.343, 23.838], [8.558, 5.462, 22.365], [8.67, 10.469, 20.286], [10.309, 6.577, 22.074], [1.557, 1.652, 23.888], [1.69, 1.371, 18.562], [10.395, 5.12, 18.201], [4.953, 10.376, 20.23], [10.306, 3.763, 19.76], [3.308, 8.049, 23.465], [5.058, 1.652, 23.89], [1.476, 10.481, 20.051], [0.57, 3.044, 15.464], [10.307, 1.326, 22.078], [5.149, 2.638, 19.976], [3.216, 5.455, 18.308], [5.058, 6.902, 23.89], [8.614, 6.414, 18.407], [6.807, 9.298, 21.882], [10.307, 4.049, 21.884], [4.81, 7.843, 19.616], [6.601, 8.87, 19.74], [9.586, 8.855, 16.012], [6.809, 8.047, 23.465], [1.45, 7.92, 20.108], [7.597, 4.662, 18.019], [5.054, 4.093, 23.839], [8.554, 4.094, 23.84], [10.302, 7.645, 18.07], [6.808, 1.325, 22.078], [10.342, 3.812, 13.214], [8.56, 6.902, 23.89], [5.058, 0.212, 22.365], [9.601, 0.379, 15.426], [1.601, 2.797, 20.014], [3.308, 4.048, 21.88], [3.431, 3.95, 19.741], [6.894, 3.848, 19.809], [1.557, 0.213, 22.363], [6.916, 2.394, 18.2], [5.058, 5.463, 22.366], [5.057, 9.342, 23.838], [8.556, 0.214, 22.365], [6.808, 4.047, 21.882], [2.716, 7.994, 17.94], [3.21, 9.072, 19.746], [1.556, 9.343, 23.836], [5.437, 5.111, 16.868], [8.583, 5.241, 20.231], [3.308, 9.297, 21.881], [10.308, 2.798, 23.466], [1.456, 6.488, 18.667], [1.557, 5.463, 22.366], [1.557, 6.902, 23.89], [5.399, 2.047, 16.421], [7.813, 3.732, 15.385], [4.876, 1.182, 14.579], [6.712, 7.836, 16.065], [9.676, 4.67, 15.126], [4.827, 7.766, 16.636], [3.425, 10.404, 18.178], [10.31, 2.189, 18.284], [0.58, 1.223, 15.263], [1.918, 3.335, 13.766], [6.066, 7.913, 14.335], [2.676, 9.386, 16.513], [8.476, 6.954, 16.285], [3.803, 10.062, 15.283], [8.47, 7.927, 19.87], [3.297, 2.537, 14.516], [6.718, 7.303, 18.174], [6.752, 10.387, 18.459], [3.358, 2.481, 18.276], [9.778, 10.08, 18.001], [4.784, 6.612, 17.958], [3.522, 7.315, 13.73], [6.552, 3.705, 16.7], [1.154, 8.758, 15.812]]}, "structure_after_r2SCAN": {"cell_angstrom": [10.5, 10.5, 29.0], "elements": "O O Si O O O O O O O Si O O O Si Si O O Si Si O O Si Si O O Si O Si Si O Si Si Si Si Si O Si Si O Si O Si O O O O O Si O O O O O O Si O O O O O O O Si O O Si O O O O O Hf O O Hf O O O O O Hf Hf Hf O Hf O O O O Hf O O O Hf O O Hf Hf O O O O O O O Hf O O O Hf Hf Hf O O O O O O O O Hf O O O Hf Hf Hf O Hf O Hf O O Hf O O O O Hf Hf Hf O O O Bi Ti Bi O O O Ti Ti O Ti O O O O O O O O Ti O Ti O", "tags": "01011101001011010000100101111100011100000000010100001111011111011111100021121221221111222221221111221121121221112112212122112112122221121122122111111111111111111111111", "positions_angstrom": [[8.918, 8.432, 8.288], [3.202, 0.347, 12.07], [9.775, 1.052, 7.054], [7.823, 10.029, 10.087], [9.683, 8.377, 11.13], [5.55, 0.554, 10.957], [4.837, 8.443, 7.886], [0.742, 6.907, 12.987], [6.283, 1.078, 8.502], [0.777, 1.049, 6.467], [5.045, 7.626, 13.101], [5.702, 6.305, 5.458], [0.801, 0.305, 10.85], [4.937, 6.798, 9.888], [7.134, 6.383, 6.33], [1.59, 0.228, 12.249], [3.78, 4.45, 5.203], [2.109, 9.531, 5.342], [1.842, 8.138, 6.184], [5.511, 2.351, 7.856], [9.422, 8.485, 13.912], [2.535, 3.349, 7.157], [4.111, 5.93, 5.854], [7.732, 3.848, 10.208], [6.579, 3.515, 7.634], [1.156, 9.295, 12.769], [0.392, 1.492, 9.866], [2.332, 3.504, 11.901], [10.386, 8.277, 12.651], [8.524, 8.534, 9.939], [4.159, 5.885, 7.478], [8.142, 3.76, 7.356], [2.794, 3.078, 8.726], [10.072, 3.982, 11.602], [2.099, 4.8, 10.933], [2.303, 6.451, 13.146], [8.94, 2.442, 6.755], [2.239, 0.499, 6.04], [9.228, 8.556, 6.698], [8.087, 7.658, 5.928], [5.133, 6.892, 8.321], [8.111, 5.044, 6.331], [3.501, 2.99, 5.892], [4.367, 2.756, 8.925], [4.866, 2.257, 6.382], [10.189, 2.586, 10.796], [2.849, 6.98, 5.535], [6.446, 4.813, 10.254], [3.508, 9.333, 8.216], [3.264, 0.193, 7.322], [6.653, 6.576, 7.872], [2.259, 8.384, 7.753], [7.458, 7.367, 10.379], [2.791, 6.068, 11.633], [1.185, 1.347, 13.361], [4.302, 10.056, 11.173], [0.204, 7.961, 6.24], [2.602, 4.5, 9.457], [7.424, 2.267, 10.437], [5.739, 6.388, 12.283], [4.882, 8.829, 12.017], [8.534, 4.411, 11.495], [8.663, 4.085, 8.867], [6.833, 0.814, 10.005], [3.562, 9.677, 9.785], [0.498, 5.064, 10.856], [6.234, 6.347, 10.754], [1.789, 1.978, 9.25], [2.198, 5.155, 14.127], [9.102, 10.183, 6.445], [2.8, 1.732, 5.11], [9.939, 0.973, 8.674], [10.338, 8.094, 23.287], [7.569, 9.377, 16.048], [8.616, 2.688, 19.918], [6.837, 2.846, 23.289], [1.555, 5.276, 20.078], [1.59, 4.139, 23.661], [3.337, 1.371, 21.9], [5.218, 5.191, 19.944], [10.336, 9.345, 21.703], [3.338, 2.844, 23.287], [5.14, 1.299, 18.337], [8.578, 1.16, 18.499], [1.705, 0.665, 16.463], [10.225, 9.08, 19.56], [8.588, 1.7, 23.714], [3.337, 6.622, 21.902], [6.839, 6.621, 21.901], [8.586, 9.389, 23.661], [8.588, 5.508, 22.189], [8.718, 10.524, 20.113], [10.338, 6.623, 21.898], [1.586, 1.698, 23.712], [1.734, 1.42, 18.402], [10.424, 5.158, 18.013], [4.98, 10.417, 20.055], [10.347, 3.803, 19.588], [3.338, 8.095, 23.289], [5.087, 1.698, 23.713], [1.517, 10.522, 19.88], [0.651, 3.084, 15.39], [10.337, 1.372, 21.901], [5.184, 2.679, 19.799], [3.248, 5.501, 18.155], [5.088, 6.948, 23.713], [8.64, 6.458, 18.27], [6.837, 9.344, 21.705], [10.337, 4.096, 21.707], [4.834, 7.884, 19.459], [6.625, 8.913, 19.583], [9.622, 8.898, 15.927], [6.839, 8.094, 23.288], [1.483, 7.952, 19.948], [7.634, 4.705, 17.856], [5.083, 4.139, 23.662], [8.584, 4.141, 23.663], [10.327, 7.694, 17.91], [6.838, 1.372, 21.902], [10.408, 3.853, 13.169], [8.59, 6.948, 23.714], [5.087, 0.258, 22.188], [9.587, 0.429, 15.318], [1.648, 2.837, 19.85], [3.337, 4.095, 21.704], [3.468, 3.983, 19.567], [6.926, 3.887, 19.64], [1.586, 0.259, 22.186], [6.948, 2.441, 18.038], [5.087, 5.509, 22.189], [5.087, 9.389, 23.662], [8.586, 0.26, 22.188], [6.837, 4.094, 21.706], [2.737, 8.049, 17.781], [3.236, 9.115, 19.579], [1.586, 9.389, 23.66], [5.481, 5.147, 16.703], [8.622, 5.284, 20.059], [3.338, 9.343, 21.704], [10.338, 2.845, 23.289], [1.488, 6.534, 18.495], [1.587, 5.509, 22.189], [1.586, 6.948, 23.714], [5.466, 2.06, 16.253], [7.891, 3.778, 15.252], [4.96, 1.203, 14.414], [6.76, 7.864, 15.964], [9.758, 4.726, 15.077], [4.864, 7.809, 16.512], [3.468, 10.45, 18.005], [10.354, 2.235, 18.131], [0.575, 1.259, 15.166], [1.98, 3.376, 13.709], [6.118, 7.936, 14.236], [2.727, 9.43, 16.354], [8.511, 6.993, 16.159], [3.869, 10.103, 15.136], [8.5, 7.982, 19.709], [3.381, 2.556, 14.382], [6.748, 7.33, 18.033], [6.79, 10.428, 18.307], [3.395, 2.533, 18.093], [9.817, 10.128, 17.845], [4.814, 6.637, 17.82], [3.534, 7.36, 13.684], [6.601, 3.747, 16.537], [1.184, 8.813, 15.669]]}, "run_times": ["melt and quench of 2 cells with the learned potential PET-MAD, 64 runs (167 atoms): 2,158 to 6,281 s each on 4 vCPUs (AMD EPYC, Intel Xeon).", "r²SCAN relaxation, 128 runs (167 atoms): 103 to 1,185 s each on 16 vCPUs (AMD EPYC, Intel Xeon).", "HSE06 single point, 4 runs (167 atoms): 488 to 725 s each on 16 vCPUs (AMD EPYC, Intel Xeon)."]}